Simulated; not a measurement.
{"formula": "C6H3Li2N3O7", "space_group": "P2_1", "property": "orbital make-up of the electronic states", "method": {"name": "r²SCAN+rVV10, with Löwdin's projections of the states", "program": "our DFT code", "known_error": "In our tests on 61 crystals, our DFT code and VASP agreed within 0.05 eV on a centre and 1 point on a share nine times in ten, but another choice of orbitals often changes a share by 10 to 60% of itself, and typically moves a centre by 0.1 eV, or by 0.3 for an early metal's d and 0.7 for a metal's p."}, "notes": ["Our DFT code projects the states on free atoms' orbitals, made orthogonal by Löwdin's method, and our own script averages over energy, so counts and shares are approximate.", "A shell's centre is the mean energy of the middle 80% of its filled states, over all its element's atoms, and its marks are the means around their 10% and 90% points. Its count includes its share of the bonds, so a formally empty shell has one too.", "Energies are from the valence-band top, and states are counted down to −12 eV. A shell may have gaps between its marks, so its centre is a mean and needn't be a level. Weight in a distant band can pull a mark far out, and the centre too.", "The shares of the highest filled and the lowest empty state are means over any states that are degenerate with them. Those within 0.3 eV can differ, since a flatter band nearby can outweigh that state.", "The rest of the states lies in shells that aren't named, such as most elements' outer s, or in no orbital, as between the atoms. Most metals' empty p shells aren't projected on, so their neighbours' counts and shares take in part of that weight.", "The remaining notes are on the crystal's structure and ground state.", "The gap in r²SCAN+rVV10 is typically 20 to 30% too narrow, by our tests."], "caution": "Some of these results are doubtful; see the notes after them.", "structure": {"cell": {"a": 4.637, "b": 15.447, "c": 5.984, "beta": 96.22}, "sites": [["Li", "2a", 0.1692, 0, 0.3032], ["Li", "2a", 0.2663, 0.9301, 0.8617], ["C", "2a", -0.0008, 0.261, 0.0615], ["C", "2a", 0.1037, 0.1764, 0.1024], ["C", "2a", 0.0597, 0.3234, 0.8754], ["C", "2a", 0.1444, 0.6689, 0.5857], ["C", "2a", 0.2541, 0.7518, 0.6304], ["C", "2a", 0.2954, 0.1227, 0.9631], ["O", "2a", 0.0812, 0.8911, 0.1407], ["O", "2a", -0.0097, 0.4705, 0.4049], ["O", "2a", 0.3112, 0.0446, 1.0066], ["O", "2a", 0.2507, 0.3038, 0.744], ["O", "2a", 0.4282, 0.1602, 0.8147], ["O", "2a", 0.3659, 0.4154, 0.2729], ["O", "2a", 0.4146, 0.491, 0.5815], ["N", "2a", -0.0278, 0.6321, 0.7203], ["N", "2a", 0.1824, 0.7961, 0.8049], ["N", "2a", 0.2616, 0.4588, 0.4197], ["H", "2a", 0.2006, 0.6321, 0.4426], ["H", "2a", 0.3428, 0.2367, 0.7814], ["H", "2a", 0.4002, 0.7832, 0.5257]], "relaxed_in": "r²SCAN+rVV10", "starting_structure": "a measured one from the Crystallography Open Database"}, "values": {"filled_shells": {"C 2p": {"electrons_per_atom": 2.3, "centre_eV": -5.64, "lower_mark_eV": -9.9, "upper_mark_eV": -1.3}, "O 2p": {"electrons_per_atom": 4.6, "centre_eV": -3.22, "lower_mark_eV": -8.1, "upper_mark_eV": -0.7}, "N 2p": {"electrons_per_atom": 2.8, "centre_eV": -4.62, "lower_mark_eV": -8.0, "upper_mark_eV": -0.9}, "H 1s": {"electrons_per_atom": 0.6, "centre_eV": -6.62, "lower_mark_eV": -10.2, "upper_mark_eV": -3.1}}, "shares_within_0.3_eV_of_the_valence_band_top_percent": {"O 2p": 96, "N 2p": 2, "C 2p": 1, "the rest": 1}, "shares_within_0.3_eV_of_the_conduction_band_bottom_percent": {"C 2p": 45, "N 2p": 42, "O 2p": 9, "the rest": 4}, "shares_of_the_highest_filled_state_percent": {"O 2p": 98, "C 2p": 1}, "shares_of_the_lowest_empty_state_percent": {"C 2p": 43, "N 2p": 43, "O 2p": 9, "the rest": 5}}, "ground_state": {"method": "r²SCAN+rVV10", "program": "our DFT code", "energy_above_hull_meV_per_atom": 351, "magnetic_order": "none"}, "notes_on_the_results": {"notes": ["What a shell has below the lowest energy that is counted, as in the 2s bands of N, O and F, is left out, so its count can be short. That limit may run through a band here, so the marks and centres of H 1s may depend on it.", "The remaining notes are on the crystal's structure and ground state.", "Its volume ends 5% smaller than in the measured structure from which it began."]}, "run_times": {"this_property": ["Our DFT code, r²SCAN+rVV10 single point with density of states (42 atoms, 90 k-points, 480-point k-mesh for the density of states): 2.5 min on 16 vCPUs (AMD EPYC)."]}}